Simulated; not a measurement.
{"formula": "TlMnSnBr6", "space_group": "P312", "property": "refractive index and optical absorption", "method": {"name": "r²SCAN+U+rVV10 by independent particles, moved to HSE06's gap, without excitons, local fields, phonons or spin–orbit coupling", "program": "dft", "known_error": "We have no test on magnets, and in our tests on 54 other crystals with direct gaps over 1.2 eV, it missed the refractive index measured below the gap by 3% on average."}, "notes": ["HSE06 can hold up moments and open a false gap in a compound that is really a metal, as many with one d electron or a mixed valence are.", "The onsets share the error of HSE06's gap. In our tests on 44 magnetic insulators of 3d metals, HSE06 missed the measured gap, mostly an edge of absorption, by 0.7 eV on average, and was usually too wide.", "The remaining notes are on the crystal's structure and ground state.", "In our tests on five chlorides and bromides, the gap in r²SCAN with a U was up to 1.5 eV too narrow.", "r²SCAN+U+rVV10 can choose the wrong magnetic order, or give one to a crystal that really has none."], "caution": "Some of these results are doubtful; see the notes after them.", "structure": {"cell": {"a": 7.059, "c": 6.985}, "sites": [["Tl", "1a", 0, 0, 0], ["Mn", "1d", "1/3", "2/3", 0.5], ["Sn", "1f", "2/3", "1/3", 0.5], ["Br", "6l", 0.0094, 0.3758, 0.2738]], "relaxed_in": "r²SCAN+U+rVV10 (U = 1.7 eV on Mn)", "starting_structure": "a calculated one from the Alexandria database"}, "values": {"refractive_index_at_long_wavelengths": 2.24, "electronic_permittivity": 5.03, "refractive_index_at_589_nm": 2.16, "refractive_index_at_589_nm_by_polarisation": {"across c": 2.2, "along c": 2.09}, "birefringence_at_long_wavelengths": 0.088, "birefringence_at_589_nm": 0.111, "abbe_number": null, "onset_of_direct_absorption_at_1_per_μm_eV": 0.9, "onset_above_band_gap_eV": 0.09, "onset_of_direct_absorption_at_10_per_μm_eV": 0.9, "direct_absorption_at_589_nm_per_μm": 1.5, "efficiency_of_an_ideal_solar_cell_0.5_μm_thick_by_direct_absorption_percent": 10.7}, "ground_state": {"method": "r²SCAN+U+rVV10", "program": "dft", "energy_above_hull_meV_per_atom": 85, "magnetic_order": "antiferromagnetic"}, "notes_on_the_results": {"notes": ["Every transition is moved up by 0.46 eV, which makes the least direct gap 0.90 eV, as in HSE06. The band gap in HSE06 is 0.81 eV, and without phonons nothing is absorbed between the two.", "The transition across r²SCAN+U+rVV10's least direct gap is weak: its Kane energy 2|p|²/m is 0.10 eV, as a mean over polarisations (0.00 across c and 0.29 along c). The first transition at that point whose mean Kane energy is 1 eV or more lies 2.99 eV higher. But absorption is strong just above that gap, so the transition across the least direct gap doesn't describe the edge.", "Up to 8 eV, the mean ε₂, smoothed by 0.1 eV, has peaks of 0.47 at 1.9 eV, 0.98 at 2.4 eV, 3.8 at 3.9 eV and 5.9 at 6.3 eV.", "Light of 589 nm lies above the direct gap, so the index there is the real part of a complex one, which we haven't tested and which can change fast with the wavelength. The mean index rises by 0.0117 from 656 to 486 nm, for an Abbe number of 99.2, which doesn't count, since the crystal absorbs at or near those wavelengths.", "Sunlight (AM1.5G) offers 54.0 mA/cm² above the band gap of 0.81 eV, of which a film 500 nm thick on a mirror, with no reflection at its front, absorbs 23.1 by direct transitions. With only the radiative loss of a perfect absorber with that gap, a film's efficiency would be 10.7%. That is as uncertain as the absorption near the edge.", "The shift exceeds the gap that it corrects, so the strength of the absorption near the edge is uncertain. Where that absorption is strong, the index is uncertain too, even at long wavelengths. In a magnet one shift for all transitions is crude, and those within an ion's own shell, which colour many such crystals, are missing. If p, d or f levels of Tl form a band edge, spin–orbit coupling mixes them, which can brighten a weak or forbidden transition, though not one that parity forbids."]}, "run_times": {"this_property": ["HSE06 single point with band energies (18 atoms, 18 k-points, bands at 4 k-points, spin-polarised): 4.0 min on 16 vCPUs (Intel Xeon).", "HSE06 single point with band energies (18 atoms, 18 k-points, bands at 4 k-points, spin-polarised): 86 s on 32 vCPUs (Intel Xeon).", "PBEsol+U single point, 2 runs (18 atoms, 2×2×2 k-mesh, spin-polarised): 16 to 17 s each on 4 vCPUs (Intel Xeon).", "PBEsol+U search for the lowest filling of the orbitals (18 atoms, 2×2×2 k-mesh, spin-polarised, light settings): 12 s on 4 vCPUs (Intel Xeon).", "r²SCAN+U+rVV10 single point with independent-particle optics (18 atoms, 75 k-points, 198 bands, k·p interpolation between the k-points, spin-polarised): 86 s on 16 vCPUs (Intel Xeon).", "r²SCAN+U+rVV10 single point with independent-particle optics (18 atoms, 75 k-points, 1 k-point for the optics, 34 empty bands, spin-polarised): 60 s on 16 vCPUs (Intel Xeon).", "Together these used 2.5 vCPU-hours."]}}